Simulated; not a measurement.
{"formula": "Ca4FeSn8", "space_group": "Pmm2", "property": "Mössbauer parameters", "of": {"nucleus": "119Sn"}, "method": {"name": "r²SCAN", "program": "dft", "known_error": "In our tests its isomer shifts missed 27 measured ones by 0.12 mm/s on average, and its splittings were typically a quarter off, and too large for tin(II)."}, "notes": ["The parameters are for atoms at rest. Velocities are for the γ ray of 23.87 keV. The splitting has the sign of eQVzz, for the excited level's tabulated quadrupole moment Q of −132 mb (Stone, IAEA, INDC(NDS)-0833, 2021). A site's number counts its element's sites in the structure's order.", "The hyperfine field rests on the calculated magnetic order, leaves out its orbital and dipolar parts, and isn't given as a value. At Sb in Pd₂MnSb it was 15% too large (Phys. Rev. C 13, OSTI 7362589).", "The isomer shift is against CaSnO₃ or SnO₂, from the density at the nucleus by a straight line that is fitted to the measured shifts of 27 sites. How well it ranks similar crystals hasn't been tested.", "Spin–orbit coupling is left out, which can move the gradients at and beside Sn. In our tests it moved some heavy elements' by next to nothing, and Bi's in Bi₂Se₃ by over half.", "The gradients are those of the magnetic state, whose order, uneven filling of the orbitals or slight distortion can give a site a gradient or an asymmetry that the structure's symmetry forbids.", "Where the asymmetry is near 1, the signs and Vzz's axis say little.", "The remaining notes are on the crystal's structure and ground state.", "r²SCAN puts the magnetic metals Cr, Fe and Co too low in energy beside many of their compounds, so one that has been made can seem unstable, most of all where that element is among its competing phases.", "r²SCAN can give a metal moments that are too large, or that the real one lacks, and can choose the wrong order."], "structure": {"cell": {"a": 4.516, "b": 4.67, "c": 16.394}, "sites": [["Ca", "1a", 0, 0, 0], ["Ca", "1b", 0, 0.5, 0.4881], ["Ca", "1c", 0.5, 0, 0.1851], ["Ca", "1d", 0.5, 0.5, 0.6933], ["Fe", "1a", 0, 0, 0.7904], ["Sn", "1a", 0, 0, 0.3402], ["Sn", "1a", 0, 0, 0.6345], ["Sn", "1b", 0, 0.5, 0.1568], ["Sn", "1b", 0, 0.5, 0.8603], ["Sn", "1c", 0.5, 0, 0.5173], ["Sn", "1c", 0.5, 0, 0.8578], ["Sn", "1d", 0.5, 0.5, 0.0306], ["Sn", "1d", 0.5, 0.5, 0.3305]], "relaxed_in": "r²SCAN", "starting_structure": "a calculated one from the Alexandria database"}, "values": {"sites": {"Sn1": {"isomer_shift_mm_per_s": 2.53, "quadrupole_splitting_mm_per_s": 0.54, "Vzz_1e21_V_per_m2": -6.52, "asymmetry": 0.08, "Vzz_axis": "along c", "contact_hyperfine_field_T": null}, "Sn2": {"isomer_shift_mm_per_s": 1.95, "quadrupole_splitting_mm_per_s": -0.9, "Vzz_1e21_V_per_m2": 10.6, "asymmetry": 0.3, "Vzz_axis": "along a", "contact_hyperfine_field_T": null}, "Sn3": {"isomer_shift_mm_per_s": 2.31, "quadrupole_splitting_mm_per_s": 1.59, "Vzz_1e21_V_per_m2": -17.3, "asymmetry": 0.81, "Vzz_axis": "along b", "contact_hyperfine_field_T": null}, "Sn4": {"isomer_shift_mm_per_s": 2.16, "quadrupole_splitting_mm_per_s": -1.96, "Vzz_1e21_V_per_m2": 23.3, "asymmetry": 0.29, "Vzz_axis": "along a", "contact_hyperfine_field_T": null}, "Sn5": {"isomer_shift_mm_per_s": 2.36, "quadrupole_splitting_mm_per_s": 1.32, "Vzz_1e21_V_per_m2": -15.3, "asymmetry": 0.5, "Vzz_axis": "along b", "contact_hyperfine_field_T": null}, "Sn6": {"isomer_shift_mm_per_s": 2.15, "quadrupole_splitting_mm_per_s": -2.19, "Vzz_1e21_V_per_m2": 24.8, "asymmetry": 0.65, "Vzz_axis": "along b", "contact_hyperfine_field_T": null}, "Sn7": {"isomer_shift_mm_per_s": 2.29, "quadrupole_splitting_mm_per_s": 1.45, "Vzz_1e21_V_per_m2": -16.2, "asymmetry": 0.71, "Vzz_axis": "along b", "contact_hyperfine_field_T": null}, "Sn8": {"isomer_shift_mm_per_s": 2.55, "quadrupole_splitting_mm_per_s": 0.25, "Vzz_1e21_V_per_m2": -2.9, "asymmetry": 0.48, "Vzz_axis": "along c", "contact_hyperfine_field_T": null}}, "mean_isomer_shift_mm_per_s": 2.29}, "ground_state": {"method": "r²SCAN", "program": "dft", "energy_above_hull_meV_per_atom": 134, "magnetic_order": "antiferromagnetic"}, "notes_on_the_results": {"notes": ["At Sn1 the calculation gives a contact hyperfine field of size 2.3 T.", "At Sn2 the calculation gives a contact hyperfine field of size 2.4 T.", "At Sn3 the calculation gives a contact hyperfine field of zero.", "At Sn4 the calculation gives a contact hyperfine field of zero.", "At Sn5 the calculation gives a contact hyperfine field of zero.", "At Sn6 the calculation gives a contact hyperfine field of zero.", "At Sn7 the calculation gives a contact hyperfine field of zero.", "At Sn8 the calculation gives a contact hyperfine field of zero.", "By Löwdin's projections, Sn3's valence shell holds 1.51 s and 2.81 p electrons, of which the p orbital along the axis of Vzz holds 1.14 electrons, and the two across it 0.84 each on average; Sn4's valence shell holds 1.50 s and 2.83 p electrons, of which the p orbital along the axis of Vzz holds 0.77 electrons, and the two across it 1.03 each on average; Sn6's valence shell holds 1.49 s and 2.85 p electrons, of which the p orbital along the axis of Vzz holds 0.77 electrons, and the two across it 1.04 each on average. These counts move charge from anions to cations, so they compare only between sites with like neighbours, and to about 0.03 electron. In our tests such counts followed large changes of a gradient, but not always those of about 10%. In a few test crystals an s electron was worth about +3.6 mm/s of shift, and a p electron −0.4."]}, "run_times": {"this_property": ["r²SCAN single point with electric field gradients, 2 runs (26 atoms, spin-polarised): 64 s (144 k-points) and 2.5 min (96 k-points) on 16 vCPUs.", "r²SCAN single point (26 atoms, 128 k-points, spin-polarised): 3.0 min on 16 vCPUs (Intel Xeon).", "Together these used 1.8 vCPU-hours."]}}